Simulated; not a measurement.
{"formula": "MnAg5Au6", "space_group": "Immm", "property": "altermagnetism and spin splitting", "method": {"name": "r²SCAN", "program": "dft", "known_error": "Its classing of a given order agreed with a second analysis for all 137 antiferromagnets in our tests, so it is as sure as the calculated order and structure."}, "notes": ["The values leave out spin–orbit coupling.", "The remaining notes are on the crystal's structure and ground state.", "A non-collinear magnetic order, of which none was calculated, may be lower.", "r²SCAN can give a metal moments that are too large, or that the real one lacks, and can choose the wrong order."], "structure": {"cell": {"a": 4.123, "b": 8.151, "c": 12.309}, "sites": [["Mn", "2a", 0, 0, 0], ["Ag", "2d", 0.5, 0, 0.5], ["Ag", "4i", 0, 0, 0.3369], ["Ag", "4j", 0.5, 0, 0.1708], ["Au", "4h", 0, 0.2615, 0.5], ["Au", "8l", 0, 0.2446, 0.1646]], "relaxed_in": "r²SCAN", "starting_structure": "a calculated one from the Alexandria database"}, "values": {"is_altermagnet": false, "largest_spin_moment_within_a_sphere_μB": 4.34}, "ground_state": {"method": "r²SCAN", "program": "dft", "energy_above_hull_meV_per_atom": 16, "magnetic_order": "antiferromagnetic"}, "notes_on_the_results": {"notes": ["In the calculated order, spins are parallel out to 4.12 Å, and opposed in half of the Mn–Mn pairs at 7.66 Å and in all at 8.15 Å. The real crystal's pattern can be another.", "It isn't an altermagnet, since a translation takes one spin's atoms to the other's, which makes the two spins' bands the same at every k-point. None of the orders that were searched is one."]}}